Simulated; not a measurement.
{"material": "amorphous Fe₇₀B₁₅Cr₁₅", "nominal_atomic_percent": {"B": 15.0, "Cr": 15.0, "Fe": 70.0}, "how_its_cells_were_made": "The learned potential PET-OMat-S 1.0 cooled 4 melts of about 100 atoms (starting temperature 2300 to 2700 K) at 64 to 73 K/ps, with its pressure corrected to DFT's, to 45% of their starting temperature, and then to 300 K in a few ps. VASP, in r²SCAN at one k-point, with collinear spin from a ferromagnetic start, then relaxed each glass's atoms and volume at 0 K. So fast a quench leaves more disorder than a real glass has, and the composition may really crystallise or unmix.", "cell": "Number 3 of 4. One cell's values scatter about the glass's.", "atoms_in_the_cell": {"B": 14, "Cr": 15, "Fe": 68}, "structure": {"method": "A learned potential's quench, relaxed in r²SCAN by VASP.", "cubic_cell_side_angstrom": 10.279, "positions_angstrom": {"B": [[4.15, 7.9, 8.32], [6.77, 3.5, 9.07], [8.43, 2.95, 6.09], [9.84, 3.1, 9.8], [3.93, 4.09, 0.01], [4.54, 9.5, 4.38], [5.3, 2.71, 6.52], [1.5, 1.81, 6.1], [1.94, 0.63, 0.13], [9.39, 8.19, 1.98], [8.19, 5.44, 0.9], [10.04, 1.87, 3.26], [6.48, 0.08, 8.6], [7.68, 5.86, 6.76]], "Cr": [[3.94, 6.93, 4.25], [7.78, 5.52, 8.95], [6.05, 6.85, 8.04], [2.91, 9.04, 9.82], [4.65, 3.72, 3.01], [2.39, 4.51, 8.74], [1.87, 0.56, 8.14], [3.28, 2.13, 1.48], [0.23, 8.71, 9.01], [7.09, 1.87, 2.24], [0.94, 6.66, 2.36], [5.99, 5.27, 10.27], [7.77, 8.36, 3.39], [1.89, 4.43, 6.0], [6.38, 6.17, 3.66]], "Fe": [[8.79, 6.23, 2.79], [8.98, 3.66, 2.95], [3.06, 7.46, 1.57], [6.34, 2.88, 4.66], [8.05, 3.53, 0.38], [0.82, 6.44, 7.32], [5.22, 0.43, 0.21], [4.19, 8.41, 6.21], [9.77, 1.28, 6.65], [9.42, 4.72, 6.8], [1.0, 8.89, 1.26], [4.43, 10.06, 7.99], [2.27, 8.33, 7.67], [9.57, 1.96, 1.26], [5.55, 2.9, 0.44], [3.82, 6.29, 9.62], [10.21, 4.63, 1.13], [4.78, 4.21, 8.19], [4.35, 4.2, 5.49], [0.1, 3.04, 5.03], [0.29, 8.94, 6.49], [1.44, 2.8, 0.16], [0.16, 5.52, 4.45], [4.8, 0.87, 5.69], [3.35, 9.97, 1.6], [2.44, 4.93, 1.16], [10.23, 1.09, 9.37], [2.53, 10.14, 5.85], [2.59, 5.07, 3.63], [1.25, 3.27, 2.76], [0.07, 8.42, 3.96], [6.9, 9.71, 1.54], [8.62, 10.1, 8.09], [8.55, 2.78, 8.25], [0.59, 0.55, 4.56], [9.04, 10.26, 2.87], [5.75, 5.97, 5.9], [7.95, 4.69, 4.85], [8.7, 7.02, 5.31], [1.23, 0.78, 2.16], [8.82, 7.43, 7.66], [3.47, 6.19, 7.03], [8.44, 1.69, 4.5], [3.47, 2.06, 9.32], [7.45, 8.59, 9.53], [5.62, 1.93, 8.35], [4.81, 0.99, 3.01], [6.61, 9.03, 7.04], [2.55, 9.05, 3.65], [0.83, 2.91, 7.84], [7.12, 7.18, 1.28], [6.14, 8.21, 4.96], [3.28, 2.35, 6.95], [7.12, 1.27, 6.61], [6.83, 4.0, 6.99], [8.56, 9.64, 5.46], [7.51, 1.28, 9.89], [1.46, 6.75, 9.98], [4.74, 5.93, 1.85], [5.18, 8.49, 2.67], [9.41, 7.03, 0.28], [6.62, 0.15, 4.2], [6.88, 4.47, 2.24], [5.12, 8.15, 0.13], [10.22, 5.0, 9.08], [1.75, 7.29, 5.28], [2.8, 2.13, 4.36], [9.12, 9.82, 0.55]]}}, "density": {"method": "The volume that VASP's r²SCAN gave after the learned potential's quench.", "known_error": "Against 31 measured amorphous metals it was 3% high on average, and its root-mean-square error in a change was 9%.", "g_per_cm3": 7.23}}